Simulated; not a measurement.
{"property": "core-level binding energies and their shifts (XPS)", "surface": "bare InP(110)", "species": "What this step leaves on the surface.", "step": "Dissociative adsorption, on bare InP(110): H₂S dissociates at a bond to H", "equation": "H₂S → SH* + H*", "notation": "A star marks what is bound to the surface.", "molecules": ["H₂S, hydrogen sulfide"], "structure_from": "r²SCAN+rVV10 in our DFT code relaxed it, after a search with a learned potential. In that functional the step's energy is -1.16 eV, where a negative one is downhill. That doesn't show that the step occurs, and the product may have lower forms.", "series": ["Core levels after a step on several surfaces: H₂S dissociates at a bond to H, changing the surface", "Core levels after a step on bare InP(110): HY dissociates at a bond to H, changing the molecule HY"], "slab": "The slab was cut from the bulk crystal, with 5 atomic layers and a bare, relaxed back. The lowest 2 are held. Here its cell has 30 In, 30 P, S and 2 H in all, on 1.47 nm², which makes 0.68 of the added species per nm².", "definition": "A binding energy is the energy that takes one electron out of that atom's core shell, with the other electrons relaxed and the nuclei held, as in the main line of an X-ray photoelectron spectrum (XPS). It counts from the clean face's vacuum level, with the substrate's own lines held where they are on the clean face, as spectra are aligned in practice. A measured spectrum counts from the sample's Fermi level, and so lies several eV lower, so it's the distances between the lines here, the substrate's included, that compare with one. A shift is this line less the other, so that a positive one is a higher binding energy. Its initial-state part is the change in the depth of the shell's Kohn–Sham level without a hole, and its final-state part is the rest, which is negative where the hole is better screened. Satellites, multiplets and vibrations are left out.", "method": "Plane-wave PAW DFT in VASP 6.6.1, in r²SCAN, HSE06 and PBEsol, all on that one structure, with a cutoff of 450 eV, real-space projectors, Gaussian smearing of 0.05 eV, a shifted 2×2 mesh, and the Coulomb kernel cut off across the vacuum. The PAW files are In_d, P_GW, S_GW and H. Each energy is the difference of two self-consistent total energies, with and without the hole (ΔSCF). The hole is spherical and has no spin, and the rest of the core is frozen. The runs have no spin. The electron leaves the slab. Our own classical correction turns the thin slab, with a hole in every cell, into a thick solid with one hole. It treats the hole as a charge in a layered dielectric (after Komsa and Pasquarello, Phys. Rev. Lett. 110, 095505, 2013), whose permittivity is the slab's own answer to a field in r²SCAN. With a hole the bands' fillings are held, with few or no empty bands, so VASP's warnings of too few bands and of their order are expected. The energy is minimised until a step gains under 3 meV, or for at most 16 steps (twice, if those still gain over 30), in PBEsol from the ground state's orbitals, and then in each other functional from the last one's. That aims at the state which grows out of the ground state, though where the hole pulls an empty level down, electrons can drift into it. HSE06 took one point of that mesh, plus r²SCAN's change from there to the whole mesh. Charges are Bader's, from critic2, and count the hole's own. They're only a rough guide to a shift, since a hole makes its atom's basin swell, and the border between two atoms of one element moves easily. So a species' gain of Bader electrons overstates what the hole draws from the slab, most of all where its atom is bonded to the surface. A bond here is a distance within about 0.4 Å of the sum of two covalent radii.", "scale": "The calculation gives only differences, so each functional is made to match one measured line of each element, which no shift depends on: S 2p3/2 at 170.2 eV in H2S gas (as given by Jolly, 1980); In 3d5/2 at 443.9 eV from the Fermi level in indium (as given by the X-Ray Data Booklet), with HSE06 made to match r²SCAN on InMe3 gas instead; P 2p3/2 at 137.04 eV in PH3 gas (our estimate from the 136.87 eV of Perry et al., 1974, on a later calibration). ", "known_errors": "Our lab check was on bare and ended faces of Si, Ge, diamond and SiC, small organic molecules on Si and Ge, and bare III–V faces. r²SCAN missed 31 measured shifts between two lines of one element in one sample by 0.12 eV on average, or 25% of their mean size (HSE06 by 0.12 eV and PBEsol by 0.14 eV), and by 0.6 at most, and had the right sign in 24 of the 25 of 0.2 eV or more. It missed 6 distances between lines of unlike elements by 0.17 eV on average, or 0.06% (HSE06 by 0.16 eV and PBEsol by 0.24 eV), and by 0.3 at most. In a change of those from one species or surface to another it missed by 0.23 eV, or 25% of the changes' mean size. That met our own marks. It had no case like this one, with such a species on this sort of substrate, so these values' errors may be larger. The scale of In is set in a metallic crystal, and carries over to other materials less well. On such scales r²SCAN's binding energies of gases were off from measurements by -0.1 to +0.1 eV for Sn, -1.2 to -0.3 eV for Ti, -1.1 to -0.3 eV for Cr, +0.3 to +0.4 eV for Fe and +0.2 to +0.9 eV for Co (at most 0.3%), and no other element was tested. A distance between such a line and another element's has that error too, and shifts between like compounds should be surer. On the molecules by which we chose the PAW files, r²SCAN's shifts differed on average from those of all-electron PySCF, whose whole core relaxes, by 0.29 eV for S (6%; 6 molecules; 0.05 eV in the final-state part alone), 0.04 eV for In (2%; 3 molecules; 0.08 eV in the final-state part alone) and 0.25 eV for P (7%; 6 molecules; 0.10 eV in the final-state part alone). In tests on a few insulators and semiconductors, a line moved by 0.03 eV on average and 0.16 at most with the holes twice as far apart, at the same coverage (21 holes, in PBEsol); by 0.03 eV on average and 0.10 at most with a thicker slab (9 holes, in PBEsol); by 0.01 eV on average and 0.08 at most with a finer k-mesh (15 holes, in PBEsol); by 0.03 eV on average and 0.13 at most with a cutoff of 600 eV and exact projectors (9 holes, in r²SCAN). Between our thin slabs of one compound, the distance of the substrate's own lines from each other varies by up to about 0.4 eV (0.7 in SrTiO₃). No shift of a surface species from a free molecule was checked against measurements, and such a one also has the error of the face's vacuum level. The lines are for this coverage, and include the field of the species in the other cells. In three PBEsol tests outside metals, a quarter of the coverage moved a line by 0.14 to 0.37 eV, or 14 to 27% of the species' change to the vacuum level. A line also depends on its structure: bonds 0.02 Å shorter moved one molecule's Hf 4f by 0.22 eV.", "substrate": {"about": "Its own lines are of a hole on one atom near the clean slab's middle, which is only 4 Å under its outermost atoms, moved by their initial-state shifts to the mean of that element's atoms there.", "binding_energy_eV": {"In 3d5/2": {"r²SCAN": 449.21, "HSE06": 449.18, "PBEsol": 449.12}, "P 2p3/2": {"r²SCAN": 133.32, "HSE06": 133.34, "PBEsol": 133.51}}, "electronic_permittivity_in_the_slab's_middle_in_r²SCAN": 9.9, "change_of_the_vacuum_level_from_the_clean_face's_in_r²SCAN_eV": 0.26}, "lines": [{"line": "S 2p3/2", "atom": "S1", "which_is": "S in SH, bonded to H, and to In of the surface", "atoms_like_it_with_itself": 1, "bond_lengths_ang": {"H": [1.35], "surface In": [2.43]}, "height_over_the_clean_face's_outermost_heavy_atom_ang": 1.9, "binding_energy_eV": {"r²SCAN": 166.09, "HSE06": 166.06, "PBEsol": 166.16}, "shifts": [{"from": "free H2S's S bonded to 2 H", "eV": {"r²SCAN": -4.11, "HSE06": -4.15, "PBEsol": -4.04}, "initial-state_part_in_r²SCAN_eV": -0.99, "final-state_part_in_r²SCAN_eV": -3.12}], "in_r²SCAN": {"bader_charge_without_and_with_the_hole_e": [-0.44, -0.28], "species'_gain_of_bader_electrons_with_the_hole": 0.43, "correction_for_the_hole's_images_already_included_eV": 2.2}}, {"line": "In 3d5/2", "atom": "In2", "which_is": "surface In bonded to 3 P, and to S of the species", "atoms_like_it_with_itself": 1, "bond_lengths_ang": {"P": [2.53, 2.57, 2.65], "species S": [2.43]}, "height_over_the_clean_face's_outermost_heavy_atom_ang": -0.2, "binding_energy_eV": {"r²SCAN": 449.07, "HSE06": 449.04, "PBEsol": 449.01}, "shifts": [{"from": "the substrate's own line", "eV": {"r²SCAN": -0.15, "HSE06": -0.14, "PBEsol": -0.11}, "initial-state_part_in_r²SCAN_eV": -0.41, "final-state_part_in_r²SCAN_eV": 0.26}], "in_r²SCAN": {"bader_charge_without_and_with_the_hole_e": [1.02, 1.2], "correction_for_the_hole's_images_already_included_eV": 2.03}}, {"line": "P 2p3/2", "atom": "P3", "which_is": "surface P bonded to H and 3 In", "atoms_like_it_with_itself": 1, "bond_lengths_ang": {"H": [1.42], "In": [2.53, 2.57, 2.65]}, "height_over_the_clean_face's_outermost_heavy_atom_ang": -0.4, "binding_energy_eV": {"r²SCAN": 134.05, "HSE06": 134.06, "PBEsol": 134.13}, "shifts": [{"from": "the substrate's own line", "eV": {"r²SCAN": 0.73, "HSE06": 0.72, "PBEsol": 0.62}, "initial-state_part_in_r²SCAN_eV": 0.26, "final-state_part_in_r²SCAN_eV": 0.47}], "in_r²SCAN": {"bader_charge_without_and_with_the_hole_e": [-0.17, -0.53], "correction_for_the_hole's_images_already_included_eV": 1.99}}], "agreement_of_the_functionals": {"shifts_whose_sign_they_agree_on": 3, "shifts_whose_sign_they_disagree_on": 0, "their_mean_span": "0.08 eV, or 5% of the shifts' mean size"}, "clean_face's_top_atoms'_binding_energies_in_r²SCAN_eV": ["P bonded to 3 In, 0.0 Å deep: 133.15", "In bonded to 3 P, 0.7 Å deep: 449.51"], "structure": {"about": "In Å, with z along the outward normal. The atoms with lines are numbered, and the rest of the species and the slab's nearest atoms follow.", "cell_ang": [[12.486, 0.0, 0.0], [0.0, 11.772, 0.0], [0.0, 0.0, 21.0]], "atoms": ["S1 0.00 0.00 0.00", "In2 0.19 1.32 -2.03", "P3 -2.08 2.67 -2.25", "H -0.82 -0.91 -0.56", "H -2.24 3.55 -1.14", "In -4.38 1.64 -2.54", "P 2.05 3.02 -1.83", "In -2.11 4.30 -4.24", "P -0.02 -0.13 -4.14", "P -2.12 -2.94 -1.87"]}, "run_times": ["the ground state of a slab in VASP, in PBEsol and then r²SCAN, with its answer to a field (63 atoms): 850 s on 16 vCPUs (AMD EPYC).", "the ground state of a slab in VASP, in PBEsol and then r²SCAN and then HSE06 (63 atoms): 1,085 s on 16 vCPUs (AMD EPYC).", "a core hole of a slab in VASP, in PBEsol and then r²SCAN, 3 runs (63 atoms): 335 to 526 s each on 16 vCPUs (AMD EPYC, Intel Xeon).", "a core hole of a slab in VASP, in PBEsol and then r²SCAN and then HSE06, 3 runs (63 atoms): 699 to 1,173 s each on 16 vCPUs (AMD EPYC, Intel Xeon)."]}